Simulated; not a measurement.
{"step": "CHNH2* → CNH2* + H*", "face": "θ-CuAl₂(001)", "about": "Part of a network of reactions for the thermal atomic layer deposition of CuAl2 on itself. The slab was cut from the crystal at rev-vdW-DF2's lattice (a = 6.044, c = 4.870 Å), and is 7.1 Å thick, with its lowest 55% of atoms held and Al outermost. In rev-vdW-DF2 it had the lowest surface energy of 29 endings of 9 low-index faces that aren't polar, each in its smallest cell, at chemical potentials midway between those of the film's equilibria with its two neighbouring solids. In rev-vdW-DF2's tests of this slab with Cl, CO and an adatom, a finer k-mesh than the energies' moved an energy of adsorption by up to 0.07 eV (5.8%), a wider cell (where the site was the same) by 0.02 eV (1.8%), and more held layers by 0.10 eV (8.0%), where the percentages are of those energies' mean size. The film is taken to be this form of the crystal, though it may grow in another, or be amorphous.", "method": "Plane-wave PAW DFT in our DFT code. rev-vdW-DF2 made the structures and vibrations, from starts that learned potentials proposed, and r²SCAN+rVV10, optB88-vdW and RPBE are single points on those structures. optB88-vdW is close kin to rev-vdW-DF2, so their agreement shows little, and RPBE has no dispersion, so it binds large fragments too weakly. A star marks what is adsorbed. Each fragment is alone in its cell on a clean face, where a film that grows is crowded and rough. Energies are electronic, with no zero-point energy unless they say so. The slab is Al64Cu24, with its lowest 48 atoms held, in a cell of 1.46 nm² by 22.5 Å, with a dipole correction. Its k-mesh is 3×3 for structures and 3×3 for energies, which are extrapolated from a Gaussian smearing of 0.2 eV. Each energy had a search for lower electronic states. rev-vdW-DF2's also tested for a magnet, and the other methods have spin only where it found one. Wavenumbers are with the slab held still, so by the reduced mass the stretch of a bond to one of its atoms is too low, by up to about half where that atom is much the lighter. Reactants and products are each at their lowest found, and apart, from runs that aren't among those timed here. Atoms count as bonded within 1.22 times the sum of their covalent radii plus 0.1 Å, and hollows of different stacking aren't told apart.", "search": "The learned potential PET-MAD began 18 scans and 40 guesses with the bonds half made, and refined the lowest, which it also tried at 24 other places. Another learned potential climbed from 32 copies of the lowest tops. DFT tried 4 of the lowest paths, and a lower one may exist. Moves between sites and conformers are taken to be faster than the step. One calculator jumped between all these structures, which is the likely cause of any warning on its trajectory's energy.", "known_errors": ["Against 15 barriers of small molecules on Ru, Rh, Ir and NiAl, derived from measurements (three are those of functionals that match molecular beams, one of them RPBE), the mean absolute error was 0.41 eV (46% of the mean size) in rev-vdW-DF2, 0.50 (55%) in r²SCAN+rVV10, 0.35 (39%) in optB88-vdW and 0.16 (18%) in RPBE. On average rev-vdW-DF2 put the 7 from the gas 0.56 eV (77%) too low, the 5 splittings on the surface 0.29 eV (31%) too low and the 3 recombinations 0.28 eV (22%) too high. In rev-vdW-DF2, 29 differences between them of over 0.2 eV (0.87 on average) were 58% off, and 86% had the right sign. So rev-vdW-DF2 missed our pass mark (0.2 eV and 25%, with differences under 50% off and 85% right in sign). RPBE met it. Trends between faces are barely tested. No measured case had a halogen, a precursor or a large ligand, or was on Mo or a silicide.", "A random 162 steps were searched again on PET-MAD alone, about three times as hard and from another seed. In rev-vdW-DF2 its top was over 0.1 eV lower (about 14% of a typical barrier) in 24, and that much higher in 11. Only 10 of the lower ones were converged saddles that lead to the products, and those were at most 0.5 eV lower.", "As a test of the program alone, VASP made r²SCAN+rVV10 single points on the same structures for 1099 steps of smaller fragments without spin. Its barriers differed from our DFT code's by a mean 0.004 eV (0.6% of their mean size), and by at most 0.03."], "outcome": "The top is a saddle that was converged on DFT's forces, with a negative curvature along its mode. DFT relaxations from its two sides gave the structures before and after it. Those could stop at 0.05 eV/Å, so either may be a shelf and no true minimum.", "top_above_the_reactants_eV": {"rev-vdW-DF2": 1.71, "r²SCAN+rVV10": 1.9, "optB88-vdW": 1.69, "RPBE": 1.66, "range": "0.24 eV, 14% of their mean size (0.21 eV without RPBE)"}, "reaction_energy_eV": {"rev-vdW-DF2": 1.31, "r²SCAN+rVV10": 1.51, "optB88-vdW": 1.22, "RPBE": 1.26, "range": "0.29 eV, 22% of their mean size (0.29 eV without RPBE)", "signs": "agree"}, "rates": {"about": "By transition-state theory, at kT/h over the highest in free energy of the top and the two sides, with no tunnelling, diffusion or count of equivalent paths. Where two fragments meet, a constant is per site, and is to be multiplied by both coverages. The adsorbate's atoms vibrate harmonically on a rigid slab, with imaginary modes and those under 50 cm⁻¹ raised to that, which understates the entropy of what is loosely bound.", "°C": [200, 300, 400], "forward": {"rev-vdW-DF2_zero_point_change_to_the_top_eV": -0.19, "rev-vdW-DF2_prefactor_over_the_top_at_300_°C_per_s": "4.9e+13", "log10_rate_constant_per_s": {"rev-vdW-DF2": [-2.7, 0.3, 2.4], "r²SCAN+rVV10": [-4.6, -1.3, 1.0], "optB88-vdW": [-2.4, 0.5, 2.6], "RPBE": [-2.1, 0.8, 2.8], "range": [2.5, 2.1, 1.8], "range_without_RPBE": [2.2, 1.8, 1.6]}}, "backward": {"rev-vdW-DF2_zero_point_change_to_the_top_eV": -0.03, "rev-vdW-DF2_prefactor_over_the_top_at_300_°C_per_s": "2.0e+13", "log10_rate_constant_per_s": {"rev-vdW-DF2": [9.3, 10.0, 10.6], "r²SCAN+rVV10": [9.5, 10.2, 10.7], "optB88-vdW": [8.6, 9.5, 10.1], "RPBE": [9.4, 10.1, 10.6], "range": [0.9, 0.7, 0.6], "range_without_RPBE": [0.9, 0.7, 0.6]}}}, "in_rev-vdW-DF2": {"apart": {"CHNH2*": "C to 2 Al; N to 1 Al", "CNH2*": "C to 3 Al; N to 1 Al", "H*": "H to 1 Al"}, "along_the_path": {"before": {"eV_against_the_top_on_the_structures_mesh": -1.72, "parting_C1–H2_Å": 1.1, "bonded": "C to 2 Al; N to 1 Al"}, "top": {"eV_against_the_top_on_the_structures_mesh": 0.0, "parting_C1–H2_Å": 1.99, "bonded": "C to 2 Al; H to 1 Al"}, "after": {"eV_against_the_top_on_the_structures_mesh": -0.45, "parting_C1–H2_Å": 3.05, "bonded": "C to 3 Al; H to 1 Al"}}, "at_the_top": {"bonds_to_the_slab_Å": {"C1–Al(s)": [2.01, 2.01], "H2–Al(s)": [1.66]}, "own_bonds_Å": {"C1–N3": 1.33, "N3–H4": 1.02, "N3–H5": 1.02}, "bader_charge_e": -1.63, "bader_charges_e": {"C1": -0.65, "H2": -0.61, "N3": -1.13, "H4": 0.38, "H5": 0.38}, "work_function_eV": {"clean": 4.06, "with_it": 3.6}, "largest_move_of_a_slab_atom_Å": 0.31, "wavenumbers_cm-1": "415i 106 168 296 388 453 486 555 563 1146 1333 1539 1616 3361 3449", "structure_Å": "C1 0.00 0.00 1.37; H2 1.40 -1.39 1.63; N3 -0.35 0.37 2.60; H4 0.14 1.10 3.11; H5 -1.07 -0.12 3.13; Al(s) -1.00 -1.18 0.08; Al(s) 1.17 0.99 0.06; Al(s) 2.08 -2.06 0.27"}}, "run_times": ["a search for a fragment's poses with the learned potential PET-MAD (93 atoms): 190 s on 16 vCPUs (AMD EPYC).", "a search for a step's saddles with the learned potential PET-MAD (93 atoms): 786 s on 16 vCPUs (AMD EPYC).", "rev-vdW-DF2 search for a saddle and its ends in our DFT code, with the learned potential PET-MAD choosing the steps, 2 runs (93 atoms): 1,191 to 1,535 s each on 16 vCPUs (AMD EPYC).", "rev-vdW-DF2 relaxation of a slab in our DFT code (88 atoms): 45 s on 16 vCPUs (AMD EPYC).", "rev-vdW-DF2 single point on a slab in our DFT code, with a search for lower electronic states, 3 runs (88 to 93 atoms): 23 to 238 s each on 16 vCPUs (AMD EPYC).", "r²SCAN+rVV10 single point on a slab in our DFT code, with a search for lower electronic states, 2 runs (88 to 93 atoms): 96 to 158 s each on 16 vCPUs (AMD EPYC).", "optB88-vdW single point on a slab in our DFT code, with a search for lower electronic states, 2 runs (88 to 93 atoms): 29 to 51 s each on 16 vCPUs (AMD EPYC).", "RPBE single point on a slab in our DFT code, with a search for lower electronic states, 2 runs (88 to 93 atoms): 28 to 39 s each on 16 vCPUs (AMD EPYC).", "searches for saddles and their ends with a learned potential, and not DFT (93 atoms): 24 s on one shared H100.", "rev-vdW-DF2 force constants of an adsorbate by finite differences in our DFT code (93 atoms): 798 s on 16 vCPUs (AMD EPYC)."]}